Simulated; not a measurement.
{"material": "amorphous SiO₂/largely crystalline HfO₂ with an oxide layer of 75% Pb and 25% Sr", "family": "dipole layers between amorphous silica and largely crystalline hafnia", "design": {"dopant": "Pb", "codopant": "Sr", "share": 25}, "added_cations_1e14_per_cm2": {"Pb": 5.44, "Sr": 1.81}, "method": "Learned potentials made this structure. NEP89 quenched the two films, and PET-MAD relaxed them, and then, with every mass set to 25 u, melted the middle of the stack at 5000 K, held it at 3200 K for 4.5 ps, cooled it to 1400 K in 9 ps and then to 100 K, and relaxed it. r²SCAN at 500 eV (PAW, Γ point, dipole correction) then relaxed it for up to 12 steps, towards 0.12 eV/Å. Atoms tagged 0 stayed where the potentials put them, and those tagged 2 moved as one body. The undoped stacks' and crystalline oxides' values were calculated beforehand in the DFT code, with the same PAW files. A threshold shift is the vacuum step of a blank, which is the same stack with a layer of HfO₂, less this stack's.", "check_against_measurements": "This method missed its check: for six elements, differences between mean shifts were 0.32 V off, where 0.25 was allowed and predicting no change gives 0.44. That supports a large change's direction, and not its size. The other quantities are unchecked. No measured shift was compared for Pb. Measured with Sr alone, in other stacks: the most negative of five caps of unknown dose (Kirsch et al., Applied Physics Letters, 2008), whose shifts were 0.25 to 0.6 V in size (Sivasubramani et al., VLSI Symposium 2007).", "limits": "There is no silicon channel, gate metal or fixed charge, and the layer was put at the interface by hand. The potentials have no explicit long-range electrostatics. PET-MAD's energies favour large dipoles more than r²SCAN's do, so it probably exaggerates differences between layers. The slab's free faces can set its gap. The melt's height is fixed by an assumed volume for each oxide, which the added thickness mostly repeats.", "note": "This is one small glass. Its step scatters from glass to glass by 0.6 to 1.2 V, depending on the layer, so only the mean of many is a prediction. A state's shares are as the DFT code divides it among the atoms, and another division would give other shares.", "zero_of_the_shifts": "The blank only adds HfO₂ to HfO₂, which should shift nothing, yet its vacuum step lies 0.26 ± 0.05 V from that of the stack with no layer, for an unknown cause. So the zero of these shifts is unsure by about that much, and those from the blank were mostly more negative than the measured ones.", "threshold_shift_of_all_cells_V": {"mean": -1.01, "standard_error": 0.082, "cells": 128, "mean_from_the_stack_with_no_layer": -0.745}, "r2SCAN": {"vacuum_step_hafnia_less_silica_eV": -0.677, "slab_gap_eV": 3.335, "highest_filled_state_shares": {"Si": 0.04, "O": 0.9, "Hf": 0.01, "Pb": 0.05, "Sr": 0.0}, "lowest_empty_state_shares": {"Si": 0.02, "O": 0.43, "Hf": 0.03, "Pb": 0.51, "Sr": 0.01}, "threshold_shift_V": -0.483, "largest_force_left_eV_per_angstrom": 0.266, "dopants": {"Pb": {"effective_coordination_number": 3.42, "oxygen_bond_angstrom": 2.346, "share_of_its_oxygens_on_Si": 0.5, "share_of_its_oxygens_on_Hf": 0.72}, "Sr": {"effective_coordination_number": 5.09, "oxygen_bond_angstrom": 2.509, "share_of_its_oxygens_on_Si": 0.55, "share_of_its_oxygens_on_Hf": 0.55}}, "Si_O_Si_bridges": 42, "oxygens_on_one_Si": 12, "O_O_bonds": 0}, "structure_from_the_learned_potentials": {"cell_angstrom": [10.5, 10.5, 30.0], "elements": "Si Si O O Si O Si O Si Si O O O O O O Si O O Si O O Si O O O O O Si O O O O Si O O Si Si O O Si O Si Si O O Si Si O O O O O O Si O O O O O O O Si O O Si O Si Si O O Si O O O O O O Hf O Hf O O O Hf O O O O O O O Hf O O Hf O O O Hf O Hf Hf Hf Hf O Hf O Hf Hf O Hf O O O O O Hf O O Hf Hf O O Hf Hf O O O O O O O O O Hf Hf O O O Hf O Hf Hf O O O Pb O O Pb O Pb Sr O Pb O Pb Pb Sr", "tags": "0101000011100001110111100100111111100110000111000101011000111001111011102221111221112111112212221111212212212112212121122121211112111222112111121111111111111111", "positions_angstrom": [[4.026, 0.804, 6.271], [7.848, 2.909, 12.395], [7.85, 9.579, 5.425], [7.712, 6.664, 10.07], [6.425, 9.243, 6.183], [7.815, 1.216, 8.639], [9.622, 6.257, 6.1], [5.628, 2.714, 8.918], [4.39, 8.606, 11.043], [2.552, 2.63, 11.015], [0.006, 7.266, 13.837], [0.784, 2.546, 5.58], [5.471, 4.987, 5.631], [0.204, 5.222, 5.4], [9.85, 6.064, 7.719], [5.788, 8.545, 10.214], [7.187, 2.529, 9.389], [1.737, 9.538, 9.24], [6.724, 6.075, 7.692], [7.023, 5.498, 9.162], [10.337, 4.393, 9.764], [3.401, 3.808, 10.244], [10.49, 4.23, 11.345], [9.876, 7.841, 5.753], [8.093, 5.905, 5.591], [0.973, 8.032, 11.384], [2.8, 4.302, 5.519], [1.184, 4.244, 7.593], [7.285, 8.138, 10.641], [8.609, 1.867, 13.38], [1.298, 6.615, 9.164], [2.231, 1.606, 9.799], [5.955, 6.513, 14.229], [4.636, 4.003, 9.221], [5.585, 5.154, 9.87], [3.598, 0.368, 7.804], [8.024, 10.09, 8.548], [1.756, 8.036, 9.921], [4.74, 7.783, 12.415], [4.524, 2.376, 6.115], [1.084, 0.961, 5.883], [5.212, 10.276, 5.799], [9.383, 9.387, 5.995], [5.762, 9.994, 15.778], [9.057, 3.945, 11.998], [3.392, 2.227, 12.308], [1.238, 4.073, 5.981], [2.177, 0.593, 8.593], [4.113, 4.438, 7.772], [3.943, 10.055, 11.546], [6.049, 7.687, 5.784], [3.333, 7.751, 10.194], [2.629, 0.649, 5.403], [8.198, 9.339, 10.001], [0.263, 7.522, 15.472], [6.734, 9.429, 7.785], [9.28, 9.691, 7.6], [1.032, 0.646, 7.471], [5.854, 9.177, 14.304], [1.082, 3.055, 11.574], [6.568, 3.62, 13.024], [10.432, 10.447, 5.302], [4.257, 4.004, 6.214], [7.353, 2.19, 10.973], [7.792, 4.035, 9.082], [1.077, 6.924, 12.631], [0.567, 5.531, 12.015], [0.467, 5.274, 8.613], [6.047, 7.832, 13.344], [2.522, 6.826, 13.245], [6.976, 6.126, 16.781], [6.55, 6.152, 6.098], [5.596, 9.804, 23.886], [8.062, 8.385, 22.544], [3.047, 9.928, 24.0], [4.353, 10.065, 19.612], [9.164, 2.65, 20.874], [0.425, 1.236, 22.08], [8.684, 2.854, 17.47], [0.07, 9.956, 24.042], [9.898, 1.381, 23.69], [4.356, 4.026, 15.338], [0.272, 8.066, 21.909], [9.572, 6.823, 16.326], [9.665, 4.719, 23.557], [0.884, 10.027, 20.446], [9.629, 1.144, 15.891], [9.389, 1.002, 18.434], [5.778, 3.175, 20.352], [9.976, 6.409, 19.367], [3.158, 6.586, 23.927], [8.086, 4.533, 22.373], [0.154, 1.587, 20.006], [0.662, 3.044, 23.836], [8.531, 6.411, 24.017], [6.818, 9.99, 22.316], [9.854, 9.026, 18.224], [6.836, 1.455, 18.186], [5.412, 5.291, 21.825], [0.63, 8.122, 19.649], [5.626, 1.329, 22.081], [3.854, 8.102, 20.062], [4.301, 8.268, 23.438], [1.991, 3.04, 22.31], [3.25, 10.458, 17.814], [2.814, 8.295, 22.024], [1.703, 9.991, 22.393], [7.552, 6.061, 20.468], [4.353, 1.081, 23.69], [5.561, 1.346, 19.771], [1.49, 1.144, 18.284], [9.723, 8.06, 23.594], [0.471, 6.471, 23.898], [5.345, 8.382, 21.668], [2.892, 4.833, 22.083], [7.914, 4.446, 18.652], [5.879, 1.772, 24.698], [5.927, 4.991, 19.654], [7.335, 8.221, 18.614], [8.749, 2.991, 24.398], [7.027, 6.36, 22.5], [9.2, 4.577, 20.311], [8.137, 0.901, 22.969], [10.417, 9.15, 15.472], [4.421, 4.968, 23.592], [8.393, 6.723, 17.982], [7.271, 9.924, 16.384], [1.75, 2.833, 20.336], [2.352, 8.751, 18.625], [3.577, 3.045, 23.761], [7.085, 10.459, 20.3], [4.788, 6.677, 19.191], [2.099, 6.845, 20.266], [5.65, 6.797, 23.874], [2.831, 1.177, 22.169], [1.784, 6.495, 22.329], [5.313, 2.843, 16.577], [4.224, 1.716, 18.099], [6.109, 4.324, 24.378], [0.205, 4.942, 21.831], [0.284, 10.473, 17.002], [4.604, 9.25, 16.648], [7.851, 10.078, 18.424], [6.938, 2.838, 23.459], [9.8, 3.812, 16.147], [1.77, 7.322, 15.942], [7.191, 3.241, 16.158], [4.435, 4.811, 13.217], [7.324, 8.096, 12.307], [10.286, 3.461, 18.8], [0.073, 2.652, 14.485], [5.068, 4.298, 17.964], [1.992, 3.582, 18.27], [2.9, 8.895, 14.432], [2.123, 10.478, 16.14], [5.212, 1.077, 12.616], [5.255, 0.988, 15.421], [8.648, 10.145, 14.321], [7.935, 5.202, 14.978], [4.586, 6.31, 16.641]]}, "structure_after_r2SCAN": {"cell_angstrom": [10.5, 10.5, 30.0], "elements": "Si Si O O Si O Si O Si Si O O O O O O Si O O Si O O Si O O O O O Si O O O O Si O O Si Si O O Si O Si Si O O Si Si O O O O O O Si O O O O O O O Si O O Si O Si Si O O Si O O O O O O Hf O Hf O O O Hf O O O O O O O Hf O O Hf O O O Hf O Hf Hf Hf Hf O Hf O Hf Hf O Hf O O O O O Hf O O Hf Hf O O Hf Hf O O O O O O O O O Hf Hf O O O Hf O Hf Hf O O O Pb O O Pb O Pb Sr O Pb O Pb Pb Sr", "tags": "0101000011100001110111100100111111100110000111000101011000111001111011102221111221112111112212221111212212212112212121122121211112111222112111121111111111111111", "positions_angstrom": [[4.026, 0.804, 6.271], [8.032, 2.906, 12.39], [7.85, 9.579, 5.425], [7.715, 6.682, 10.031], [6.425, 9.243, 6.183], [7.815, 1.216, 8.639], [9.622, 6.257, 6.1], [5.628, 2.714, 8.918], [4.412, 8.377, 11.273], [2.626, 2.604, 11.013], [0.069, 7.184, 13.792], [0.784, 2.546, 5.58], [5.471, 4.987, 5.631], [0.204, 5.222, 5.4], [9.85, 6.064, 7.719], [5.788, 8.6, 10.388], [7.212, 2.548, 9.372], [1.796, 9.526, 9.218], [6.724, 6.075, 7.692], [7.035, 5.501, 9.151], [10.376, 4.423, 9.803], [3.416, 3.806, 10.232], [10.622, 4.257, 11.375], [9.876, 7.841, 5.753], [8.093, 5.905, 5.591], [0.818, 8.013, 11.231], [2.8, 4.302, 5.519], [1.184, 4.244, 7.593], [7.319, 8.143, 10.652], [8.843, 1.836, 13.296], [1.362, 6.602, 9.089], [2.263, 1.584, 9.807], [6.328, 6.546, 14.425], [4.649, 4.008, 9.217], [5.607, 5.146, 9.872], [3.598, 0.368, 7.804], [8.024, 10.09, 8.548], [1.775, 8.018, 9.885], [5.046, 7.378, 12.422], [4.524, 2.376, 6.115], [1.084, 0.961, 5.883], [5.212, 10.276, 5.799], [9.383, 9.387, 5.995], [6.1, 9.982, 15.595], [9.192, 4.026, 12.068], [3.537, 2.142, 12.234], [1.238, 4.073, 5.981], [2.177, 0.593, 8.593], [4.113, 4.438, 7.772], [3.969, 9.721, 12.035], [6.049, 7.687, 5.784], [3.334, 7.726, 10.282], [2.629, 0.649, 5.403], [8.196, 9.354, 9.993], [0.501, 7.5, 15.381], [6.734, 9.429, 7.785], [9.28, 9.691, 7.6], [1.032, 0.646, 7.471], [6.084, 9.161, 14.134], [1.158, 3.023, 11.578], [6.743, 3.542, 13.071], [10.432, 10.447, 5.302], [4.257, 4.004, 6.214], [7.496, 2.263, 10.948], [7.809, 4.047, 9.029], [1.114, 7.014, 12.526], [0.838, 5.499, 12.021], [0.467, 5.274, 8.613], [6.326, 7.714, 13.353], [2.594, 7.195, 12.99], [7.469, 5.928, 17.268], [6.55, 6.152, 6.098], [6.216, 9.822, 23.688], [8.682, 8.402, 22.346], [3.666, 9.945, 23.802], [4.758, 10.117, 19.485], [9.91, 2.67, 20.958], [1.101, 1.193, 21.923], [9.123, 2.785, 17.395], [0.689, 9.973, 23.845], [10.518, 1.399, 23.492], [4.678, 3.943, 15.242], [0.872, 8.073, 21.708], [9.798, 6.91, 16.304], [10.285, 4.736, 23.359], [1.478, 10.014, 20.242], [9.952, 1.137, 15.85], [9.817, 0.986, 18.401], [5.736, 3.202, 20.115], [10.533, 6.401, 19.233], [3.778, 6.603, 23.729], [8.706, 4.551, 22.175], [0.72, 1.567, 19.888], [1.282, 3.062, 23.638], [9.151, 6.428, 23.82], [7.438, 10.007, 22.119], [10.208, 8.962, 18.145], [7.149, 1.414, 17.987], [6.09, 5.249, 21.646], [1.204, 8.097, 19.484], [6.246, 1.346, 21.883], [4.428, 8.106, 19.891], [4.921, 8.285, 23.24], [2.611, 3.058, 22.113], [3.631, 10.462, 17.672], [3.434, 8.312, 21.826], [2.322, 10.008, 22.195], [8.147, 6.118, 20.165], [4.973, 1.099, 23.493], [5.931, 1.351, 19.659], [1.896, 1.116, 18.121], [10.343, 8.078, 23.397], [1.091, 6.488, 23.701], [5.95, 8.393, 21.463], [3.511, 4.85, 21.885], [8.258, 3.887, 18.89], [6.499, 1.789, 24.5], [6.448, 4.916, 19.388], [7.552, 8.401, 18.546], [9.368, 3.008, 24.201], [7.647, 6.377, 22.302], [9.786, 4.525, 20.148], [8.757, 0.918, 22.771], [10.778, 9.152, 15.344], [5.04, 4.986, 23.394], [8.83, 7.001, 18.16], [7.62, 9.897, 16.164], [2.329, 2.811, 20.14], [2.874, 8.69, 18.417], [4.197, 3.063, 23.563], [7.58, 10.563, 20.142], [5.316, 6.638, 19.066], [2.685, 6.851, 20.087], [6.27, 6.815, 23.676], [3.451, 1.194, 21.971], [2.404, 6.512, 22.131], [5.717, 2.794, 16.443], [4.585, 1.72, 17.909], [6.729, 4.341, 24.18], [0.83, 4.969, 21.644], [0.649, 10.448, 16.896], [4.977, 9.268, 16.52], [8.215, 10.177, 18.258], [7.558, 2.856, 23.261], [10.185, 3.848, 16.06], [1.999, 7.217, 15.811], [7.602, 3.239, 16.123], [4.758, 4.646, 13.172], [7.553, 8.023, 12.288], [10.775, 3.424, 18.664], [0.382, 2.645, 14.406], [5.406, 4.272, 17.767], [2.589, 3.546, 18.076], [3.195, 8.902, 14.39], [2.466, 10.494, 16.016], [5.365, 0.933, 12.529], [5.612, 0.973, 15.194], [8.98, 10.121, 14.171], [8.38, 5.267, 15.157], [5.042, 6.32, 16.596]]}, "run_times": ["melt and quench of 2 cells with the learned potential PET-MAD, 64 runs (160 atoms): 2,044 to 4,398 s each on 4 vCPUs (AMD EPYC, Intel Xeon).", "r²SCAN relaxation, 128 runs (160 atoms): 132 to 1,260 s each on 16 vCPUs (AMD EPYC, Intel Xeon).", "HSE06 single point, 4 runs (160 atoms): 402 to 963 s each on 16 vCPUs (AMD EPYC, Intel Xeon)."]}